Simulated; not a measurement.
{"formula": "Rb2KRuO4", "space_group": "C2", "property": "magnetic ground state among collinear orders", "method": {"name": "r²SCAN", "program": "dft", "known_error": "On insulators without a U in our tests, it told rightly whether a magnet has a net moment or is an antiferromagnet in 124 of 135, missed measured ordered moments by 0.4 μB on average, and gave an order to 9 of 22 that really have none. Its competing phases and elements may have used any of our builds. Put on one zero, their energies agreed within 0.13 meV per atom in nine of ten, but about one magnetic run in fifty ended in another state."}, "notes": ["The moments are spins alone, and a site's is that within a sphere whose radius is about 0.4 of its atom's shortest bond. That holds only a third to three quarters of a 4d or 5d ion's spin.", "A label such as O2 counts that element's sites, in the structure's order."], "caution": "Some of these results are doubtful; see the notes after them.", "values": {"magnetic_order": "antiferromagnetic", "kind_of_order_is_decided_in_this_method": true, "net_moment_μB_per_formula_unit": 0.0, "site_moments_μB": {"Ru": [0.47, -0.47], "O2": [0.07, -0.07], "O1": [0.08, -0.08]}, "list_of_orders_from_another_structure_or_filling": [{"order": "the ground state's order (spins opposed in half of the Ru–Ru pairs at 5.96 Å and all at 6.66 Å)", "energy_meV_per_magnetic_atom": -2.0}, {"order": "spins opposed in half of the Ru–Ru pairs at 5.96 Å and half at 6.66 Å", "energy_meV_per_magnetic_atom": -1.3}, {"order": "spins opposed in all of the Ru–Ru pairs at 5.96 Å and none at 6.66 Å", "energy_meV_per_magnetic_atom": -0.8}, {"order": "parallel spins", "energy_meV_per_magnetic_atom": 0}]}, "structure": {"cell": {"a": 8.476, "b": 7.31, "c": 6.652, "beta": 129.41}, "sites": [["Rb", "2a", 0, 0, 0], ["Rb", "2b", 0, 0.7882, 0.5], ["K", "2a", 0, 0.5006, 0], ["Ru", "2b", 0, 0.3059, 0.5], ["O", "4c", 0.173, 0.2078, 0.8273], ["O", "4c", 0.176, 0.4357, 0.4839]], "relaxed_in": "r²SCAN", "starting_structure": "a calculated one from the Alexandria database"}, "ground_state": {"method": "r²SCAN", "program": "dft", "energy_above_hull_meV_per_atom": 45}, "notes_on_the_results": {"notes": ["By their coarse meshes of k-points, the list's energies can be several meV off.", "The runs in the list of orders had another structure, spin state or filling of the orbitals than the ground state, so their energies don't measure the coupling of its spins.", "The crystal's relaxation began in space group I-4 with 8 atoms in the primitive cell, and didn't keep that symmetry.", "Spins are opposed in all of the Ru–Ru pairs at 5.60 Å and in none at 6.31 Å.", "This is the lowest state found from 13 collinear starts. The list's distances and energies, per Ru, are from rougher runs with fewer k-points, on one structure from earlier in the search, far from the final one. With the two compared states relaxed and with the full k-points, this state lies 2.8 meV per Ru below parallel spins.", "Parallel spins gain 30 meV per Ru by a distortion that changes the crystal's symmetry, to which an opposed order led, and the comparison allows for that.", "Without a U, the gap in r²SCAN of a compound with moments on an open d shell can be several times too narrow.", "The ground state leaves out spin–orbit coupling, which is strong on Ru, and can change or remove the moments, and with them the order and any gap."]}}